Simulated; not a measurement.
{"step": "(CH3)2NNH2* → CH3N(CH2)NH2* + H*", "covered_by": "PF3*, 3 in the cell, or 2.9 a nm²", "face": "Ir(111)", "about": "Part of a network of reactions for the thermal atomic layer deposition of Ir on itself. The slab was cut from the crystal at rev-vdW-DF2's lattice (a = 3.859 Å), and is 11.1 Å thick, with its lowest 67% of atoms held. In rev-vdW-DF2's tests of this slab with Cl, CO and an adatom, a finer k-mesh than the energies' moved an energy of adsorption by up to 0.02 eV (1.0%), a wider cell (where the site was the same) by 0.05 eV (2.3%), and more held layers by 0.06 eV (2.9%), where the percentages are of those energies' mean size.", "method": "Plane-wave PAW DFT in our DFT code. rev-vdW-DF2 made the structures and vibrations, from starts that learned potentials proposed, and r²SCAN+rVV10, optB88-vdW and RPBE are single points on those structures. optB88-vdW is close kin to rev-vdW-DF2, so their agreement shows little. RPBE has no dispersion, so it binds large fragments too weakly, to the slab and to each other. A star marks what is adsorbed. Energies are electronic, with no zero-point energy unless they say so. PET-MAD ran with D3 dispersion. The slab is Ir96, with its lowest 64 atoms held, in a cell of 1.03 nm² by 27.5 Å, with a dipole correction. Its k-mesh is 2×2 shifted for structures and 3×3 shifted for energies, which are extrapolated from a Gaussian smearing of 0.2 eV. Each energy had a search for lower electronic states. rev-vdW-DF2's also tested for a magnet, and the other methods have spin only where it found one. In a bond or a structure the slab's atoms are marked (s) and the layer's (l), and z is from the slab's highest atom under the layer alone. Atoms count as bonded within 1.22 times the sum of their covalent radii plus 0.1 Å, and hollows of different stacking aren't told apart. Wavenumbers are with the slab held still, so by the reduced mass the stretch of a bond to one of its atoms is too low, by up to about half where that atom is much the lighter. The layer is held still too, so the stretch of a heavy atom's bond to one of its light atoms can be several times too low. The layer's copies are spectators, and whatever the equation names is added to them. Every structure has that same count, which stay whole on the slab but are arranged anew, and its energy is taken against the layer alone, as its own search arranged it, which needn't be the lowest way. What is added can squeeze the spectators into the rest of a small cell, which can cost more than on a wide face at this coverage. Only a metal atom that is added, bare or in a complex, may bond to spectators, and not if one of its ligands is their like. Any other bond to one counts as another species, and so as another step. Whether such a layer would form, or last at a process's temperature, isn't tested here. Each reactant and product is at its lowest found, in a cell of its own with the whole layer.", "the_layer_alone_in_rev-vdW-DF2": {"copies_by_their_bonds": {"P to 1 Ir": 3}}, "search": "The learned potential PET-MAD began 18 scans and 40 guesses with the bonds half made, tried tops in 112 further arrangements of the spectators, and refined the lowest. DFT tried 3 of its lowest paths, and a lower one may exist. Moves between sites, of the spectators too, are taken to be faster than the step.", "known_errors": ["Against 15 barriers of small molecules on Ru, Rh, Ir and NiAl, derived from measurements (three are those of functionals that match molecular beams, one of them RPBE), the mean absolute error was 0.41 eV (46% of the mean size) in rev-vdW-DF2, 0.50 (55%) in r²SCAN+rVV10, 0.35 (39%) in optB88-vdW and 0.16 (18%) in RPBE. On average rev-vdW-DF2 put the 7 from the gas 0.56 eV (77%) too low, the 5 splittings on the surface 0.29 eV (31%) too low and the 3 recombinations 0.28 eV (22%) too high. In rev-vdW-DF2, 29 differences between them of over 0.2 eV (0.87 on average) were 58% off, and 86% had the right sign. So rev-vdW-DF2 missed our pass mark (0.2 eV and 25%, with differences under 50% off and 85% right in sign). RPBE met it. Trends between faces are barely tested. No measured case had a halogen, a precursor or a large ligand, or was on Mo or a silicide.", "That check is of clean faces. Among spectators only two values were checked, water's binding among O on Ru and CO's barrier to burning among O on Rh (with 0.44 of a layer, against the measured 0.5), and the mean absolute error was 0.18 eV (20% of the mean size) in rev-vdW-DF2, 0.33 (37%) in r²SCAN+rVV10, 0.18 (21%) in optB88-vdW and 0.27 (30%) in RPBE. These are too few for a pass.", "A lower arrangement may exist. A fragment that is no step's reactant has seldom had such a start.", "Of 161 random states and tops on covered faces, a search twice as long from another seed found one lower by over 0.1 eV for 29 (18%), by 1.12 eV at most, and only a higher one for 25. It found one for 1 of the 2 that had none.", "In 14 random cases with no spin in the narrower cells, VASP's r²SCAN+rVV10 gave the saddles' heights over their two ends within 0.008 eV of this program's on average (1.0% of their mean size), and 0.04 eV at worst."], "outcome": "The top is a saddle that was converged on DFT's forces, with a negative curvature along its mode. DFT relaxations from its two sides gave the structures before and after it. Those could stop at 0.05 eV/Å, so either may be a shelf and no true minimum.", "top_above_the_reactants_eV": {"covered": {"rev-vdW-DF2": 0.91, "r²SCAN+rVV10": 0.9, "optB88-vdW": 1.05, "RPBE": 1.05, "range": "0.15 eV, 15% of their mean size (0.15 eV without RPBE)"}, "clean": {"rev-vdW-DF2": 0.74, "r²SCAN+rVV10": 0.77, "optB88-vdW": 0.8, "RPBE": 0.68}}, "top_above_the_free_molecule_eV": {"covered": {"rev-vdW-DF2": -1.06, "r²SCAN+rVV10": -1.36, "optB88-vdW": -1.0, "RPBE": 0.66, "range": "2.02 eV, 198% of their mean size (0.36 eV without RPBE)", "signs": "differ, but only by RPBE's"}, "clean": {"rev-vdW-DF2": -1.11, "r²SCAN+rVV10": -1.43, "optB88-vdW": -1.03, "RPBE": 0.22}}, "rise_of_the_top_from_the_clean_face_eV": {"rev-vdW-DF2": 0.04, "r²SCAN+rVV10": 0.06, "optB88-vdW": 0.02, "RPBE": 0.44, "range": "0.42 eV, 300% of their mean size (0.04 eV without RPBE)", "signs": "too near zero to tell"}, "rates": {"about": "By transition-state theory, at kT/h over the highest in free energy of the top and the two sides, with no tunnelling, diffusion or count of equivalent paths. Where two fragments meet, a constant is per site, and is to be multiplied by both coverages. The adsorbate's atoms vibrate harmonically on a rigid slab, with imaginary modes and those under 50 cm⁻¹ raised to that, which understates the entropy of what is loosely bound. They leave out the layer's own vibrations and the entropy of its arrangements. The products apart have no energy here, so no rise to them is counted.", "°C": [200, 300, 400], "forward": {"rev-vdW-DF2_zero_point_change_to_the_top_eV": -0.14, "rev-vdW-DF2_prefactor_over_the_top_at_300_°C_per_s": "3.2e+12", "log10_rate_constant_per_s": {"rev-vdW-DF2": [4.2, 5.7, 6.8], "r²SCAN+rVV10": [4.4, 5.9, 6.9], "optB88-vdW": [2.8, 4.5, 5.8], "RPBE": [2.8, 4.5, 5.8], "range": [1.6, 1.4, 1.1], "range_without_RPBE": [1.6, 1.4, 1.1]}}, "from_the_gas": {"about": "Of an ideal gas that is trapped at every collision, and then either leaves or takes this step, on 15 sites a nm². It assumes a free way to where the path begins, which may be a ready hole in the layer, so the real chance may be orders of magnitude lower.", "collisions_per_site_and_s_at_10_Pa": [10000.0, 9500.0, 8700.0], "log10_chance_per_collision_if_the_way_in_is_free": {"rev-vdW-DF2": [0.0, 0.0, 0.0], "r²SCAN+rVV10": [0.0, 0.0, 0.0], "optB88-vdW": [0.0, 0.0, 0.0], "RPBE": [-12.7, -11.5, -10.6], "range": [12.7, 11.5, 10.6], "range_without_RPBE": [0.0, 0.0, 0.0]}}}, "in_rev-vdW-DF2": {"apart": {"(CH3)2NNH2*": "N to 1 Ir (×2)", "H*": "H to 1 Ir"}, "along_the_path": {"before": {"eV_against_the_top_on_the_structures_mesh": -0.91, "parting_C1–H4_Å": 1.1, "bonded": "N to 1 Ir (×2)"}, "top": {"eV_against_the_top_on_the_structures_mesh": 0.0, "parting_C1–H4_Å": 1.43, "bonded": "C to 1 Ir; H to 1 Ir; N to 1 Ir (×2)"}, "after": {"eV_against_the_top_on_the_structures_mesh": -0.8, "parting_C1–H4_Å": 2.37, "bonded": "C to 1 Ir; H to 2 Ir; N to 1 Ir (×2)"}}, "at_the_top": {"bonds_to_the_slab_Å": {"C1–Ir(s)": [2.29], "H4–Ir(s)": [1.65], "N5–Ir(s)": [2.21], "N10–Ir(s)": [2.17]}, "own_bonds_Å": {"C1–N5": 1.48, "N5–C6": 1.48, "N5–N10": 1.47}, "bader_charge_e": 0.33, "bader_charges_e": {"C1": 0.16, "N5": -0.62, "C6": 0.28, "N10": -0.67}, "work_function_eV": {"the_layer_alone": 5.55, "with_it": 4.38}, "wavenumbers_cm-1": "817i 136 143 168 245 274 323 362 458 485 507 602 650 767 846 918 1013 1074 1108 1131 1188 1206 1284 1385 1402 1421 1435 1547 2026 2857 2924 3020 3035 3048 3226 3311", "to_the_nearest_spectators_Å": ["H11–F(l) 2.07", "H12–F(l) 2.34", "H4–P(l) 2.85"], "structure_Å": "C1 0.00 0.00 2.04; H2 -0.98 0.47 2.14; H3 0.57 0.22 2.97; H4 1.16 0.50 1.38; N5 -0.16 -1.46 1.90; C6 -0.95 -2.06 3.01; H7 -1.97 -1.64 2.95; H8 -1.01 -3.14 2.84; H9 -0.49 -1.83 3.98; N10 1.21 -2.01 1.87; H11 1.79 -1.57 2.61; H12 1.14 -3.02 2.06; Ir(s) 0.47 0.59 -0.11; Ir(s) -0.86 -1.79 -0.17; Ir(s) 1.88 -1.82 -0.18; F(l) 3.74 -1.04 3.05; F(l) 1.79 -5.10 2.93; P(l) 1.95 3.13 2.13"}}, "doubts": ["The barrier to getting through the layer from the gas has no estimate here, and may be what limits this step."], "run_times": ["a search for a fragment's layers with the learned potential PET-MAD (128 atoms): 2,328 s on 16 vCPUs (AMD EPYC).", "anneals by molecular dynamics, and relaxations with a learned potential, and not DFT (108 atoms): 124 s on one shared H100.", "relaxations with a learned potential, and not DFT (108 atoms): 2 s on one shared H100.", "rev-vdW-DF2 relaxation of a slab in our DFT code, 5 runs (108 atoms): 72 to 260 s each on 16 vCPUs (AMD EPYC, Intel Xeon).", "rev-vdW-DF2 single point on a slab in our DFT code, with a search for lower electronic states, 3 runs (108 to 120 atoms): 36 to 1,839 s each on 16 vCPUs (AMD EPYC, Intel Xeon).", "a search for a fragment's poses with the learned potential PET-MAD (108 atoms): 702 s on 16 vCPUs (AMD EPYC).", "a search for a step's saddles with the learned potential PET-MAD, 2 runs (108 to 120 atoms): 642 to 1,866 s each on 16 vCPUs (AMD EPYC).", "a search for a fragment's poses among spectators with the learned potential PET-MAD (120 atoms): 879 s on 16 vCPUs (Intel Xeon).", "rev-vdW-DF2 search for a saddle and its ends in our DFT code, with the learned potential PET-MAD choosing the steps (120 atoms): 2,810 s on 16 vCPUs (Intel Xeon).", "r²SCAN+rVV10 single point on a slab in our DFT code, with a search for lower electronic states, 2 runs (108 to 120 atoms): 253 to 662 s each on 16 vCPUs (AMD EPYC, Intel Xeon).", "optB88-vdW single point on a slab in our DFT code, with a search for lower electronic states, 2 runs (108 to 120 atoms): 64 to 197 s each on 16 vCPUs (AMD EPYC, Intel Xeon).", "RPBE single point on a slab in our DFT code, with a search for lower electronic states, 2 runs (108 to 120 atoms): 64 to 71 s each on 16 vCPUs (AMD EPYC).", "rev-vdW-DF2 force constants of an adsorbate by finite differences in our DFT code, 2 runs (120 atoms): 1,102 to 1,165 s each on 16 vCPUs (AMD EPYC, Intel Xeon)."]}